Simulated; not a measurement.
{"formula": "PbYbF6", "space_group": "C2/m", "property": "magnetic ground state among collinear orders", "method": {"name": "r²SCAN", "program": "dft", "known_error": "On compounds of Ce, Yb and the actinides in our tests, it told rightly whether a magnet has a net moment or is an antiferromagnet in 29 of 41, and gave moments to 30 of 43 that have no magnetic order. Its competing phases and elements may have used any of our builds. Put on one zero, their energies agreed within 0.13 meV per atom in nine of ten, but about one magnetic run in fifty ended in another state."}, "notes": ["The moments are spins alone, and a site's is that within a sphere whose radius is about 0.4 of its atom's shortest bond.", "The values with spin–orbit coupling rest on a further run, with no atom moved and the spins started along c. All the others leave it out.", "r²SCAN binds trivalent Yb too weakly, by about 0.6 eV for each Yb atom beyond its usual error, and divalent YbCl₂ by 0.4, in our tests against measurement. It also puts Yb's filled 4f levels too high, which narrows the gap of a compound of divalent Yb or closes it.", "Beside the open 4f shell of trivalent Ce, Eu or Yb, the gap in r²SCAN usually opens at the 4f levels, and was 4 to 8 times too narrow in our tests on five oxides.", "With spin–orbit coupling a gap in r²SCAN is usually too narrow, so it needn't be nearer the real one than the gap without."], "caution": "Some of these results are doubtful; see the notes after them.", "structure": {"cell": {"a": 10.18, "b": 6.125, "c": 10.651, "beta": 109.58}, "sites": [["Pb", "2a", 0, 0, 0], ["Pb", "2d", 0, 0.5, 0.5], ["Yb", "4i", 0.2449, 0, 0.7543], ["F", "4i", 0.1691, 0, 0.9323], ["F", "4i", 0.3125, 0, 0.5935], ["F", "8j", 0.0989, 0.247, 0.132], ["F", "8j", 0.1037, 0.2473, 0.683]], "relaxed_in": "r²SCAN", "starting_structure": "a calculated one from the Open Quantum Materials Database"}, "values": {"magnetic_order": "ferromagnetic", "kind_of_order_is_decided_in_this_method": false, "net_moment_μB_per_formula_unit": 1.0, "magnetisation_T": 0.074, "site_moments_μB": {"Yb": 0.95}, "with_spin_orbit": {"sizes_of_spin_moments_μB": {"Yb": 0.88}, "net_spin_moment_μB_per_formula_unit": 0.92}, "without_it_on_the_same_k_points": {"sizes_of_spin_moments_μB": {"Yb": 0.95}, "net_spin_moment_μB_per_formula_unit": 1.0}, "list_of_orders_from_another_structure_or_filling": [{"order": "spins opposed in 7/12 of the Yb–Yb pairs at 6.18 Å", "energy_meV_per_magnetic_atom": -257}, {"order": "spins opposed in half of the Yb–Yb pairs at 6.18 Å", "energy_meV_per_magnetic_atom": -254}, {"order": "spins opposed in 2/3 of the Yb–Yb pairs at 6.18 Å", "energy_meV_per_magnetic_atom": -219}, {"order": "parallel spins", "energy_meV_per_magnetic_atom": 0}]}, "ground_state": {"method": "r²SCAN", "program": "dft", "energy_above_hull_meV_per_atom": 128}, "notes_on_the_results": {"notes": ["By their coarse meshes of k-points, the list's energies can be several meV off.", "The crystal's relaxation began in space group Fm-3m with 8 atoms in the primitive cell, and didn't keep that symmetry.", "The magnetic order is undecided, since the lowest states are too close to rank with confidence. One of them has opposed spins and no net moment, and the values are for another.", "This is the lowest state found from nine collinear starts. The list's distances and energies, per Yb, are from rougher runs with fewer k-points, on the structure to which parallel spins first relaxed. With the two compared states relaxed and with the full k-points, the best other state lies within 0.1 meV per Yb of it. The gap depends on the order: in r²SCAN and on the same k-points, another state, with opposed spins and no net moment, has a gap that is 0.13 eV wider. The list leaves out the state without moments, which lies at +73.", "Parallel spins gain 542 meV per Yb on leaving the crystal's symmetry, under which the electrons share a degenerate level's orbitals equally. That comes from filling some of those orbitals rather than others, together with the distortion, and mostly from the filling if the atoms hardly move.", "Spin–orbit coupling, which the search of orders leaves out, splits an f shell's levels by itself, so the real crystal may gain nothing by distorting.", "The list is from before parallel spins gained 542 meV per Yb, so its differences hold much of that gain, and aren't couplings of the spins."]}}